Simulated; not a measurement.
{"formula": "LuAgSi", "space_group": "P-62m", "property": "phonon-limited electrical resistivity", "method": {"name": "Harmonic phonons and their coupling to the electrons by linear response in r²SCAN, without spin–orbit coupling, and then the Boltzmann equation, whose result our own script scales to the converged plasma energy", "program": "dft", "known_error": "In our tests it gave 0.35 to 1.6 times the measured resistivities of 37 compounds, and typically 0.85 times."}, "notes": ["The mesh of phonons stands for a supercell 12 Å wide. The electrons' smearing of 0.4 eV, with which the phonons were calculated, can hide a weak charge-density wave. For the sums over the Fermi surface, the phonons and their coupling were interpolated onto a much denser mesh.", "The resistivity that is given without an axis is the inverse of the conductivity's mean over directions, the mean free path is a mean too, and the plasma energy a root mean square.", "In our tests on 20 superconductors, λ in r²SCAN was typically 1.5 times the value inferred from experiment."], "caution": "Some of these results are doubtful; see the notes after them.", "values": {"resistivity_300K_microohm_cm": 64, "resistivity_by_axis_300K_microohm_cm": {"a": 100, "c": 37}, "resistivity_rise_300K_percent_per_K": 0.37, "resistivity_77K_microohm_cm": 10, "resistivity_of_8nm_wire_along_best_of_three_axes_300K_microohm_cm": 65, "current_weighted_mean_free_path_300K_nm": 13, "drude_lifetime_300K_fs": 32, "electronic_thermal_conductivity_by_wiedemann_franz_300K_W_per_m_K": 11, "plasma_energy_eV": 1.5, "plasma_energy_by_axis_eV": {"a": 1.2, "c": 2.0}, "root_mean_square_fermi_speed_1e6_m_per_s": 0.36, "states_of_both_spins_at_fermi_level_per_eV_per_atom": 0.13, "electron_phonon_coupling_lambda": 0.13, "transport_electron_phonon_coupling": 0.14, "phonon_energy_below_which_half_of_the_transport_coupling_lies_meV": 13, "phonon_energy_below_which_half_of_the_resistivity_at_77K_lies_meV": 12}, "structure": {"cell": {"a": 6.908, "c": 4.108}, "sites": [["Lu", "3f", 0.4188, 0, 0], ["Ag", "3g", 0.7488, 0, 0.5], ["Si", "1a", 0, 0, 0], ["Si", "2d", "1/3", "2/3", 0.5]], "relaxed_in": "r²SCAN", "starting_structure": "a calculated one from the Materials Project"}, "ground_state": {"method": "r²SCAN", "program": "dft", "energy_above_hull_meV_per_atom": 0, "magnetic_order": "none"}, "notes_on_the_results": {"notes": ["The ground state is a semimetal, whose bands overlap by under 0.5 eV, so the values depend strongly on where the functional puts the bands' edges. Two such crystals that we compared with measurements got only about a third of their measured resistivities.", "In μΩ cm, the resistivity is 1207 times the transport coupling, λ_tr, over the square of the plasma energy in eV, times 0.95 for how fully 300 K excites the phonons, and times 0.97 for the rest: the current favours the states that scatter least, and the bands change within kT of the Fermi level. The rise with temperature and the value at 77 K are by Ziman's formula, which at 77 K lay 10 to 80% above the full Boltzmann equation in our tests.", "The wire is a square one along c, the best of three directions at right angles, whose walls scatter every electron diffusely. Wires in other directions may differ: in our two tests on cubic metals, they gave up to 7% more in NiAl, and about twice as much in ReO₃.", "The mean free path isn't scaled to the converged plasma energy, and its convergence with the mesh for the Fermi surface wasn't checked. With an eighth of the points on the mesh for the Fermi surface, the resistivity comes out 1% lower, and changes by up to 2% along single directions, and the wire's differs by 1%. The full mesh's density of states is within 3% of the converged one. The phonons' own mesh wasn't refined. At q = (0, 0, 0.5) and q = (0.5, 0, 0.5) in the reciprocal axes of the cell that is given, where a distortion would double the primitive cell, the phonons are merely interpolated, so an instability there could be missed.", "The remaining notes are on the crystal's structure and ground state.", "Learned potentials relaxed some other structures of this formula and put them higher, and DFT didn't calculate them, so one may still be lower."]}, "run_times": {"this_property": ["r²SCAN single point, 2 runs (9 atoms): 9 s (96 k-points) and 28 s (588 k-points) on 4 vCPUs (Intel Xeon).", "r²SCAN relaxation (9 atoms, 324 k-points, 3 steps): 39 s on 4 vCPUs (Intel Xeon).", "r²SCAN DFPT electron–phonon coupling with its ground state, Boltzmann resistivity and Eliashberg equations (9 atoms, 324 k-points, 12-point q-mesh, 6,144-point fine k- and q-mesh): 31 min on 60 vCPUs (Intel Xeon).", "Together these used 31 vCPU-hours."]}}